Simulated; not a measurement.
{"formula": "LuBiRu2O7", "space_group": "Imma", "property": "electric field gradients and quadrupole couplings", "method": {"name": "r²SCAN", "program": "dft", "known_error": "In our tests on 74 crystals, none a known magnet or with a U, 83 quadrupole couplings lay typically 10% from the measured ones, but small ones can be far off, and in four salts with nearly degenerate d orbitals Fe's Mössbauer splittings were mostly 1.6 to 3 times too large."}, "notes": ["The gradients are for atoms at rest. Vzz is the tensor's principal value of largest size. A coupling is the size of eQVzz/h, for the isotope's tabulated quadrupole moment Q (Stone, IAEA, INDC(NDS)-0833, 2021, and for Bi arXiv:2503.19488). A site's number counts its element's sites in the structure's order. The gradients are calculated with harder PAW data than usual, which can change the gradients at elements other than Bi by about a tenth.", "Spin–orbit coupling is left out, which can move the gradients at and beside Lu and Bi. In our tests it moved some heavy elements' by next to nothing, and Bi's in Bi₂Se₃ by over half.", "The remaining notes are on the crystal's structure and ground state.", "The ground state's band edges weren't searched for again with spin–orbit coupling, so its gap with that may be too wide. The ground state's two gaps alone don't show whether spin–orbit coupling has inverted the bands.", "The magnetic orders were compared without spin–orbit coupling, which is strong on Ru, and can change which is lowest.", "r²SCAN can choose the wrong magnetic order, or give one to a crystal that really has none."], "caution": "Some of these results are doubtful; see the notes after them.", "values": {"sites": {"Lu": {"Vzz_1e21_V_per_m2": -34.2, "asymmetry": 0.18, "isotope": "175Lu", "quadrupole_coupling_size_MHz": 2889, "highest_NQR_line_MHz": 617}, "Bi": {"Vzz_1e21_V_per_m2": -9.85, "asymmetry": 0.84, "Vzz_axis": "towards a neighbouring O", "isotope": "209Bi", "quadrupole_coupling_size_MHz": 101, "highest_NQR_line_MHz": 15.8}, "Ru1": {"Vzz_1e21_V_per_m2": -13.5, "asymmetry": 0.49, "isotope": "101Ru", "quadrupole_coupling_size_MHz": 150, "highest_NQR_line_MHz": 43.1}, "Ru2": {"Vzz_1e21_V_per_m2": -14.3, "asymmetry": 0.39, "isotope": "101Ru", "quadrupole_coupling_size_MHz": 159, "highest_NQR_line_MHz": 46.5}, "O1": {"Vzz_1e21_V_per_m2": -2.66, "asymmetry": 0.61, "isotope": "17O", "quadrupole_coupling_size_MHz": 1.65, "highest_NQR_line_MHz": 0.465}, "O2": {"Vzz_1e21_V_per_m2": 4.16, "asymmetry": 0.63, "isotope": "17O", "quadrupole_coupling_size_MHz": 2.58, "highest_NQR_line_MHz": 0.725}, "O3": {"Vzz_1e21_V_per_m2": 5.24, "asymmetry": 0.2, "isotope": "17O", "quadrupole_coupling_size_MHz": 3.24, "highest_NQR_line_MHz": 0.965}, "O4": {"Vzz_1e21_V_per_m2": 5.11, "asymmetry": 0.51, "isotope": "17O", "quadrupole_coupling_size_MHz": 3.16, "highest_NQR_line_MHz": 0.907}}}, "structure": {"cell": {"a": 7.183, "b": 7.225, "c": 10.22}, "sites": [["Lu", "4a", 0, 0, 0], ["Bi", "4c", 0.25, 0.25, 0.25], ["Ru", "4b", 0, 0, 0.5], ["Ru", "4d", 0.25, 0.25, 0.75], ["O", "4e", 0, 0.25, 0.1136], ["O", "4e", 0, 0.25, 0.4206], ["O", "4e", 0, 0.25, 0.8345], ["O", "16j", 0.2132, 0.0436, 0.6222]], "relaxed_in": "r²SCAN", "starting_structure": "a guess, made by putting other elements into another crystal's structure, and relaxing or resizing it with learned potentials"}, "ground_state": {"method": "r²SCAN", "program": "dft", "energy_above_hull_meV_per_atom": 9, "magnetic_order": "antiferromagnetic"}, "notes_on_the_results": {"notes": ["By Löwdin's projections, Bi's p orbital along the axis of Vzz holds 0.51 electrons, and the two across it 0.53 each on average. These counts move charge from anions to cations, so they compare only between sites with like neighbours, and to about 0.03 electron. In our tests an imbalance of under 0.2 electron followed the gradient poorly.", "The gradients are those of the magnetic state, whose order, uneven filling of the orbitals or slight distortion can give a site a gradient or an asymmetry that the structure's symmetry forbids. Where it makes a site's atoms differ, the largest is given. Vzz runs from −4.55 to +5.11 at O4. An NQR line leaves out the hyperfine field of that order, which would split it.", "Where the asymmetry is near 1, Vzz's sign and axis say little.", "The remaining notes are on the crystal's structure and ground state.", "In its magnetic order, a distortion shifts atoms by up to 0.09 Å, which is averaged out in the structure that is given.", "Without a U, the gap in r²SCAN of a compound with moments on an open d shell can be several times too narrow."]}, "run_times": {"this_property": ["r²SCAN single point with electric field gradients (44 atoms, 72 k-points, spin-polarised, 800 eV cutoff): 3.6 min on 16 vCPUs (Intel Xeon).", "r²SCAN single point (44 atoms, 72 k-points, spin-polarised): 4.2 min on 16 vCPUs (Intel Xeon).", "Together these used 2.1 vCPU-hours."]}}